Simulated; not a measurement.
{"formula": "RbBiBe2F8", "space_group": "R32", "property": "effective masses", "method": {"name": "r²SCAN without spin–orbit coupling or phonons, as the bare bands' conductivity masses, averaged over each edge's carriers at 300 K", "program": "The DFT code and BoltzTraP2 26.3.1"}, "notes": ["A carrier's mass is the harmonic mean over directions.", "The distance to the next band is the least at one k-point, among the states within 0.1 eV of the edge.", "Spin–orbit coupling on its heavy atoms can change the masses markedly.", "Values are capped at 50 mₑ. A heavier mass is only rough, and the interpolation's noise can make it far too light.", "Coordinates of k are in the reciprocal axes of the conventional cell.", "The remaining notes are on the crystal's structure and ground state.", "Without spin–orbit coupling, the gap in r²SCAN of a compound of Pb, Bi or Po can be far wider than the real one, as it is in PbTe and Bi₂Te₃.", "With spin–orbit coupling a gap in r²SCAN is usually too narrow, so it needn't be nearer the real one than the gap without."], "caution": "Some of these results are doubtful; see the notes after them.", "values": {"electron_mass_mₑ": 3.9, "electron_masses_by_direction_mₑ": {"in the ab plane": 2.7, "along c": "over 50"}, "electron_density_of_states_mass_mₑ": 9.3, "effective_density_of_conduction_states_at_300_K_per_cm3": 7.2e+20, "conduction_bottom_at": "zone-boundary point k = (0.5, 0, 0.5)", "distance_to_the_next_conduction_band_eV": 0.28, "hole_mass_mₑ": 11, "hole_masses_by_direction_mₑ": {"in the ab plane": 16, "along c": 6.4}, "hole_density_of_states_mass_mₑ": 14, "effective_density_of_valence_states_at_300_K_per_cm3": 1.3e+21, "valence_top_at": "zone-boundary point k = (0.5, 0, 0.5)", "distance_to_the_next_valence_band_eV": 0.16}, "structure": {"cell": {"a": 4.959, "c": 25.081}, "sites": [["Rb", "3a", 0, 0, 0], ["Bi", "3b", 0, 0, 0.5], ["Be", "6c", 0, 0, 0.2478], ["F", "6c", 0, 0, 0.3065], ["F", "18f", -0.0064, 0.2901, 0.2232]], "relaxed_in": "r²SCAN", "starting_structure": "a calculated one from the Alexandria database"}, "ground_state": {"method": "r²SCAN", "program": "dft", "energy_above_hull_meV_per_atom": 57, "magnetic_order": "none"}, "notes_on_the_results": {"notes": ["Electrons, whose edge lies at the zone-boundary point k = (0.5, 0, 0.5): 2.67 mₑ in the ab plane and 54 along c, with a harmonic mean of 3.91. Their density-of-states mass, with all bands and valleys, is 9.35 mₑ. At the edge's own wavevector, the next band lies 0.57 eV higher. Among the states within 0.1 eV of the edge, that vertical distance falls to about 0.28 eV."], "on_the_method": {"known_error": "We have no test on bands as narrow as its electrons' and holes', whose masses depend strongly on the functional, and whose real carriers often hop as small polarons."}}, "run_times": {"this_property": ["r²SCAN single point with band energies, 2 runs (12 atoms, 50 k-points): 10 s (bands at 10 k-points) and 15 s (bands at 42 k-points) on 4 vCPUs (Intel Xeon).", "r²SCAN single point with band energies, 3 runs (12 atoms, 50 k-points): from 14 s (bands at 237 k-points) to 20 s (bands at 320 k-points) on 16 vCPUs (Intel Xeon), summing to 51 s.", "BoltzTraP2, band interpolation and Boltzmann transport (12 atoms, 5 bands, 257 irreducible k-points): 5 s on 4 vCPUs (AMD EPYC).", "Together these used 16 vCPU-minutes."]}}